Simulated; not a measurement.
{"formula": "Ac3CrN5", "space_group": "I4/mcm", "property": "relaxed structure and formation energy", "method": {"name": "r²SCAN", "program": "dft", "known_error": "On compounds other than oxides and halides in our tests, it missed measured formation enthalpies by 0.06 eV per atom and volumes by 1.6% on average."}, "notes": ["A learned potential took the relaxation's first steps, and DFT finished it. No distortion of lower symmetry was looked for, except any that an order of spins or orbitals brings, so the crystal may be unstable against one.", "The values with spin–orbit coupling rest on a further run, with no atom moved. All the others leave it out.", "The hull is built from a list of measured and predicted phases of these elements, in the same method. Most of those were relaxed by a learned potential and then loosely by DFT, which in a few left the potential's cell as it was.", "In our tests the cohesive energies of 22 transition metals missed by 0.4 eV per atom on average, and a compound carries its elements' errors in proportion.", "A label such as Ac1 counts that element's sites, in the structure's order.", "Our list of phases has no other structure of this formula, so none was compared.", "Actinium has no stable isotope, so this crystal is radioactive.", "With spin–orbit coupling a gap in r²SCAN is usually too narrow, so it needn't be nearer the real one than the gap without."], "caution": "Some of these results are doubtful; see the notes after them.", "structure": {"cell": {"a": 7.134, "c": 11.48}, "sites": [["Cr", "4b", 0, 0.5, 0.25], ["Ac", "4a", 0, 0, 0.25], ["Ac", "8h", 0.1757, 0.6757, 0], ["N", "4c", 0, 0, 0], ["N", "16l", 0.1369, 0.6369, 0.3411]], "relaxed_in": "r²SCAN", "before_relaxation": {"source": "a calculated one from the Alexandria database", "space_group": "I4/mcm", "cell": {"a": 7.143, "c": 11.53}, "sites": [["Cr", "4b", 0, 0.5, 0.25], ["Ac", "4a", 0, 0, 0.25], ["Ac", "8h", 0.1757, 0.6757, 0], ["N", "4c", 0, 0, 0], ["N", "16l", 0.1382, 0.6382, 0.3417]]}}, "values": {"formation_energy_eV_per_atom": -1.319, "energy_above_hull_meV_per_atom": 0, "cohesive_energy_eV_per_atom": 5.54, "band_gap_eV": 0.61, "gap_is_direct": false, "least_direct_gap_eV": 0.62, "density_g_per_cm3": 9.13, "volume_Å3_per_atom": 16.23, "magnetic_order": "none", "formation_energy_with_spin_orbit_eV_per_atom": -1.316, "band_gap_with_spin_orbit_eV": 0.41, "least_direct_gap_with_spin_orbit_eV": 0.42, "dimensions_of_bonding": 3, "is_polar": false, "nearest_neighbours_Å": {"Cr–N": 1.73, "Ac–N": 2.63}, "neighbours": {"Cr": "4 N at 1.73 Å and 8 Ac (4 at 3.37 and 4 at 3.57 Å) [CrN₄ tetrahedron]", "Ac1": "10 N (2 at 2.87 and 8 at 2.96 Å), 4 Cr at 3.57 Å and 8 Ac at 3.89 Å", "Ac2": "8 N (4 at 2.63 and 4 at 2.89 Å), 2 Cr at 3.37 Å and 9 Ac (1 at 3.55, 4 at 3.72 and 4 at 3.89 Å)", "N1": "6 Ac (4 at 2.63 and 2 at 2.87 Å)", "N2": "1 Cr at 1.73 Å and 5 Ac (1 at 2.63, 2 at 2.89 and 2 at 2.96 Å)"}, "lowest_mixture_of_other_formulas": [{"formula": "Ac2CrN4", "space_group": "Pnma", "share_of_atoms": 0.778, "formation_energy_eV_per_atom": -1.321, "structure_is_from": "Alexandria"}, {"formula": "AcN", "space_group": "P6_3mc", "share_of_atoms": 0.222, "formation_energy_eV_per_atom": -1.291, "structure_is_from": "the Materials Project"}], "energy_above_that_mixture_meV_per_atom": -4}, "notes_on_the_results": {"notes": ["With a gap as narrow as this crystal's, r²SCAN can put the wrong valley lowest, as it does in Ge.", "Through its 4 N, Cr shares edges with 8 Ac, and corners with 4 Ac. Through its 10 N, Ac1 shares faces with 8 Ac, edges with 4 Cr and 4 Ac, and corners with 10 Ac. Through its 8 N, Ac2 shares faces with 9 Ac, edges with 2 Cr, and corners with 2 Cr and 6 Ac.", "The formation energy is relative to antiferromagnetic bcc Cr, fcc Ac and N₂ molecules.", "The relaxed crystal is itself among the listed phases, one from Alexandria.", "No lower state came from starting with parallel spins.", "The band gap is indirect, from Γ to a point near k = (0, 0, 0.5). At their nearest, the two edges' k-points lie 0.27 Å⁻¹ apart. The least direct gap lies at Γ. Here k is in the reciprocal axes of the conventional cell.", "At its size, the gap in r²SCAN is typically 20 to 40% too narrow, by our tests, and can be under half the real one."]}, "run_times": {"relaxation_and_ground_state": ["The learned potential PET-OMat, first guess at the structure, which DFT may not use (18 atoms): 8 s on 4 vCPUs (AMD EPYC).", "r²SCAN single point, 5 runs (18 atoms): from 27 s (75 k-points, light settings) to 96 s (75 k-points, spin-polarised, light settings) on 4 vCPUs (Intel Xeon), summing to 4.9 min.", "r²SCAN relaxation (18 atoms, 75 k-points, 8 steps): 44 s on 16 vCPUs (Intel Xeon).", "r²SCAN single point with band energies (18 atoms, 75 k-points, bands at 62 k-points): 20 s on 16 vCPUs (Intel Xeon).", "r²SCAN single point with band energies (18 atoms, 75 k-points, bands at 19 k-points): 52 s on 4 vCPUs (Intel Xeon).", "r²SCAN+SOC single point with band energies, 2 runs (18 atoms, 75 k-points): 2.1 min (bands at 9 k-points) and 5.5 min (with a search for the band edges over many further k-points) on 16 vCPUs (Intel Xeon).", "Together these used 2.7 vCPU-hours."]}}